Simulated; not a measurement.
{"formula": "Ba6Au3Sn", "space_group": "P2_1/m", "property": "plasma frequency and Fermi velocity", "method": {"name": "r²SCAN", "program": "The DFT code and BoltzTraP2 26.3.1", "known_error": "In our tests on 28 metals, its plasma frequencies missed the measured ones by 13% in the median and were mostly too high, most of all in the magnets Fe and FeSn, at 1.7 and 2.6 times the measured."}, "notes": ["BoltzTraP2 interpolated the bands from 1340 irreducible k-points. The sums over the Fermi surface are at 300 K, without spin–orbit coupling. The plasma frequency is Drude's, unscreened. All electrons are taken to have one mean free path λ, which isn't calculated. Correlations that make electrons heavier are left out."], "structure": {"cell": {"a": 13.335, "b": 4.95, "c": 13.772, "beta": 109.49}, "sites": [["Ba", "2e", 0.0271, 0.25, 0.3901], ["Ba", "2e", 0.1052, 0.25, 0.9423], ["Ba", "2e", 0.385, 0.25, 0.5415], ["Ba", "2e", 0.5781, 0.25, 0.9001], ["Ba", "2e", 0.6951, 0.25, 0.242], ["Ba", "2e", 0.7644, 0.25, 0.7277], ["Au", "2e", 0.06, 0.25, 0.1657], ["Au", "2e", 0.3435, 0.25, 0.9233], ["Au", "2e", 0.8161, 0.25, 0.497], ["Sn", "2e", 0.446, 0.25, 0.2973]], "relaxed_in": "r²SCAN", "starting_structure": "a calculated one from the Alexandria database"}, "values": {"plasma_frequency_eV": 1.32, "rms_fermi_velocity_1e5_m_per_s": 2.05, "resistivity_times_mean_free_path_1e-16_ohm_m2": 62.2, "lowest_plasma_frequency_eV": 1.1, "highest_plasma_frequency_eV": 1.51, "resistivity_times_mean_free_path_along_best_axis_1e-16_ohm_m2": 51.2, "resistivity_times_mean_free_path_along_worst_axis_1e-16_ohm_m2": 93.3}, "ground_state": {"method": "r²SCAN", "program": "dft", "energy_above_hull_meV_per_atom": 65, "magnetic_order": "none"}, "notes_on_the_results": {"notes": ["The plasma frequency is 1.51 eV at 3° from the normal to the bc plane, 1.32 along b and 1.10 at 3° from c, with a root mean square of 1.32. On their own k-mesh, these sums have 0.68 states per eV and atom at the Fermi level.", "The resistivity times λ is 51.2 × 10⁻¹⁶ Ω m² normal to the bc plane, 55.6 along b and 93.3 along c, with a harmonic mean of 62.2."]}, "run_times": {"this_property": ["r²SCAN single point with band energies, 10 runs (20 atoms, 60 k-points): from 17 s (bands at 30 k-points) to 3.5 min (bands at 670 k-points) on 16 vCPUs, summing to 21 min.", "BoltzTraP2, band interpolation and Boltzmann transport, 5 runs (20 atoms): from 3 s (10 bands, 30 irreducible k-points) to 13 s (11 bands, 1,340 irreducible k-points) on 4 vCPUs (AMD EPYC), summing to 27 s.", "Together these used 5.7 vCPU-hours."]}}